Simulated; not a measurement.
{"formula": "BaPdSnSi2", "space_group": "I4mm", "property": "electric field gradients and quadrupole couplings", "method": {"name": "r²SCAN", "program": "our DFT code", "known_error": "In our tests on 74 crystals, 83 quadrupole couplings of various elements lay typically 10% from the measured ones, and within 25% four times in five, though small ones can be far off."}, "notes": ["The gradients are for atoms at rest. Vzz is the tensor's principal value of largest size. A coupling is the size of eQVzz/h, for the isotope's tabulated quadrupole moment Q (Stone, IAEA, INDC(NDS)-0833, 2021).", "Spin–orbit coupling is left out, which can move the gradients at and beside Sn. In our tests it moved some heavy elements' by next to nothing, and Bi's in Bi₂Se₃ by over half.", "The gradient at Pd is what is left of large parts that cancel. In our repeats of gradients over 0.3 × 10²¹ V/m² that passed our other checks, our DFT code's and VASP's sizes differed by over a quarter at 3 of 36 sites of Pd and 12 of 55 of Pt."], "caution": "Some of these results are doubtful; see the notes after them.", "values": {"sites": {"Ba": {"Vzz_1e21_V_per_m2": 0.99, "asymmetry": 0.0, "Vzz_axis": "along c (towards a neighbouring Pd)", "isotope": "137Ba", "quadrupole_coupling_size_MHz": 5.63, "highest_NQR_line_MHz": 2.81}, "Pd": {"Vzz_1e21_V_per_m2": 1.1, "asymmetry": 0.0, "isotope": "105Pd", "quadrupole_coupling_size_MHz": 17.6, "highest_NQR_line_MHz": 5.28}, "Sn": {"Vzz_1e21_V_per_m2": -5.89, "asymmetry": 0.0}, "Si": {"Vzz_1e21_V_per_m2": 4.14, "asymmetry": 0.25}}}, "structure": {"cell": {"a": 4.613, "c": 10.588}, "sites": [["Ba", "2a", 0, 0, 0], ["Pd", "2a", 0, 0, 0.3427], ["Sn", "2a", 0, 0, 0.6084], ["Si", "4b", 0, 0.5, 0.2558]], "relaxed_in": "r²SCAN", "starting_structure": "a calculated one from the Open Quantum Materials Database"}, "ground_state": {"method": "r²SCAN", "program": "our DFT code", "energy_above_hull_meV_per_atom": 94, "magnetic_order": "none"}, "notes_on_the_results": {"notes": ["At Pd, Sn and Si, a coarser mesh of k-points may change the gradient by up to a quarter, or by 0.04 × 10²¹ V/m² where it is small."]}, "run_times": {"this_property": ["Our DFT code, r²SCAN single point with electric field gradients (5 atoms, 3,888 k-points): 12 s on 16 vCPUs (AMD EPYC).", "Our DFT code, r²SCAN single point with electric field gradients (5 atoms, 1,600 k-points): 22 s on 4 vCPUs (AMD EPYC).", "Together these used 4.7 vCPU-minutes."]}}